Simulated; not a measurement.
{"material": "Nb₃Rh on GaAs(110)", "family": "metallic compounds on III–V and II–VI semiconductors", "design": {"semiconductor": "GaAs", "face": "(110)", "contact": "Nb3Rh"}, "name": "Nb₃Rh on GaAs(110)", "semiconductor": "GaAs", "semiconductor_face": "(110)", "contact": "Nb3Rh", "contact_structure": "relaxed from COD 1538197", "contact_space_group": "Pm-3n", "spin": "none, so any magnetic order is left out", "terminating_element": null, "segregated_element": null, "method": "Periodic cells of alternating semiconductor and contact, each with two interfaces and its own orientation of the contact, which takes the strain. The learned potential PET-MAD chose each cell's endings and arrangement. Our DFT code then relaxed all but the semiconductor's middle in r²SCAN (PAW, 480 eV). A barrier joins r²SCAN's Fermi level to the bulk's HSE06 band edges through the electrostatic potential in that middle, with spin–orbit coupling in the valence edge. It and the interface energy are means of the cell's two interfaces. The interface energy is against the bulk semiconductor and the strained contact, whose strain energy is the learned potential's, at the chemical potentials given, which are in the middle of any range that is left free, and against the pure element for any added atoms. That with no reservoir has each cell at the potentials that favour it least, of those that the two crystals allow. A relaxation has settled once its forces are under 0.12 eV/Å and the next step promises under 0.03 eV, or once they are under 0.35 eV/Å and two steps have gained under 0.03 eV.", "check_against_measurements": {"summary": "This method failed its comparison with measurements on such contacts. Against 47 published barriers of cleanly laid contacts on III–V crystals, nearly all pure metals and two on an antimony-covered face, it was 0.30 eV off (root mean square), and 0.19 eV too low on average. The difference between two contacts on one crystal was 0.22 eV off, which is worse than the 0.17 eV of predicting none, though the difference between two semiconductors under one metal did beat that. These compounds, the ordered alloys and interface energies are unchecked. So these values are this method's, and aren't known to be a real contact's.", "properties": {}}, "notes": ["with one cell, the barrier is that of the arrangement found, and another search could give a different one", "arsenic's chemical potential is against its layers as r²SCAN relaxed them, which lie much further apart than in grey arsenic", "every interface is clean and at 0 K; the search lets the outer 3 to 4 Å of each crystal mix, which for a reactive metal can take up most or all of the contact, as that may be only 11 Å thick", "the search is short and can miss the lowest arrangement, and the barriers have no image lowering or band bending", "the k-mesh is shifted to leave out the zone's centre, so states at a band's very edge aren't sampled; a negative barrier means that the Fermi level lies in the band, and its size is rough", "VASP supplied the band edges' small steps from the k-mesh to the true extrema, and the spin–orbit shift"], "caution": "Some of these results are doubtful; see the notes after them.", "electron_barrier_eV": 0.51, "hole_barrier_eV": 0.72, "hse06_band_gap_eV": 1.23, "interface_energy_J_per_m2": 0.69, "interface_energy_with_no_reservoir_J_per_m2": 1.15, "values_are": "means over the cells", "cells_without_a_result": 0, "barrier_standard_error_eV": 0.14, "barrier_standard_error_is": "from the 0.14 eV by which such a contact's cells usually scatter", "chemical_potentials_against_the_elements_eV": {"Ga": -0.45, "As": -0.45, "Nb": -0.21, "Rh": -0.63}, "cells": [{"contact_face": "(110)", "contact_strains_percent": [-4.6, -4.6], "area_angstrom2": 68.2, "formula": "As46Ga42Nb41Rh17", "electron_barrier_eV": 0.51, "hole_barrier_eV": 0.72, "interface_energy_J_per_m2": 0.69, "rough_electron_barriers_at_the_semiconductors_upper_and_lower_faces_from_the_field_in_its_middle_eV": [0.44, 0.58], "k_mesh": [4, 4, 1], "largest_force_eV_per_angstrom": 0.09, "relaxation_settled": true, "thickest_mixed_layer_angstrom": 0.6, "contact_atoms": 58, "contact_atoms_over_3.6_angstrom_from_the_semiconductors": 32, "structure_from_the_learned_potential": {"lattice_angstrom": [[4.01, 5.671, 0.0], [-8.019, 5.671, 0.0], [3.18, -0.421, 42.572]], "species": ["Nb", "Nb", "Nb", "Nb", "Nb", "Nb", "Nb", "Nb", "Nb", "Nb", "Nb", "Nb", "Rh", "Rh", "Rh", "Rh", "As", "Ga", "As", "Nb", "As", "Ga", "Ga", "Ga", "Ga", "As", "As", "Ga", "As", "As", "As", "As", "Ga", "Ga", "Ga", "Ga", "Ga", "Ga", "As", "As", "As", "Ga", "As", "Ga", "As", "Ga", "As", "Ga", "As", "Ga", "As", "Ga", "As", "Ga", "As", "Ga", "As", "Ga", "As", "Ga", "As", "Ga", "As", "Ga", "As", "Ga", "As", "Ga", "As", "Ga", "As", "Ga", "As", "Ga", "As", "Ga", "As", "Ga", "As", "Ga", "As", "Ga", "As", "As", "As", "As", "Ga", "Ga", "Ga", "Ga", "Ga", "As", "Ga", "As", "As", "Ga", "Ga", "As", "As", "Ga", "As", "As", "As", "Rh", "As", "Nb", "Nb", "Nb", "As", "Nb", "Rh", "Rh", "Rh", "Rh", "Nb", "Nb", "Nb", "Nb", "Nb", "Nb", "Nb", "Nb", "Nb", "Nb", "Nb", "Nb", "Rh", "Rh", "Rh", "Rh", "Nb", "Nb", "Nb", "Nb", "Nb", "Nb", "Nb", "Nb", "Nb", "Nb", "Nb", "Nb", "Rh", "Rh", "Rh", "Rh"], "cartesian_positions_angstrom": [[0.329, 4.606, -18.303], [-6.638, 7.464, -18.298], [-2.647, 4.623, -18.243], [-3.672, 7.397, -18.221], [2.887, 6.057, -17.392], [-1.175, 8.865, -17.256], [-3.154, 10.283, -17.25], [0.867, 7.459, -17.226], [-0.641, 3.232, -16.34], [-5.669, 8.833, -16.339], [-4.68, 5.928, -16.263], [-1.655, 6.058, -16.259], [-7.28, 6.776, -15.588], [1.12, 5.241, -15.585], [-3.115, 3.879, -15.454], [-3.291, 8.195, -15.428], [-0.782, 7.888, -14.704], [-4.467, 10.463, -14.603], [-1.711, 1.624, -14.53], [-5.794, 4.519, -14.082], [-5.528, 7.242, -13.982], [-0.704, 5.065, -13.957], [-3.198, 5.953, -13.732], [-2.365, 8.038, -12.345], [-2.077, 2.704, -12.128], [-3.876, 10.11, -12.118], [-4.05, 4.264, -12.046], [-5.846, 8.618, -11.954], [-0.023, 4.104, -11.893], [1.958, 7.034, -10.069], [-2.015, 7.088, -10.057], [-5.951, 7.129, -10.007], [-3.974, 11.42, -10.03], [-3.995, 5.637, -9.996], [-0.05, 5.64, -9.968], [-2.018, 2.806, -8.039], [-2.008, 8.501, -8.035], [-5.991, 8.53, -7.996], [-3.991, 9.951, -8.048], [-4.009, 4.232, -8.007], [-0.012, 4.222, -7.992], [-4.01, 5.671, -6.015], [-2.005, 7.088, -6.015], [0.0, 0.0, -6.015], [-6.015, 7.088, -6.015], [0.0, 5.671, -6.015], [-2.005, 1.418, -6.015], [-2.005, 8.506, -4.01], [-4.01, 4.253, -4.01], [2.005, 2.835, -4.01], [-4.01, 9.924, -4.01], [-2.005, 2.835, -4.01], [0.0, 4.253, -4.01], [-4.01, 5.671, -2.005], [-2.005, 7.088, -2.005], [0.0, 0.0, -2.005], [-6.015, 7.088, -2.005], [0.0, 5.671, -2.005], [-2.005, 1.418, -2.005], [-2.005, 8.506, 0.0], [-4.01, 4.253, 0.0], [2.005, 2.835, 0.0], [-4.01, 9.924, 0.0], [-2.005, 2.835, 0.0], [0.0, 4.253, 0.0], [-4.01, 5.671, 2.005], [-2.005, 7.088, 2.005], [0.0, 0.0, 2.005], [-6.015, 7.088, 2.005], [0.0, 5.671, 2.005], [-2.005, 1.418, 2.005], [-2.005, 8.506, 4.01], [-4.01, 4.253, 4.01], [2.005, 2.835, 4.01], [-4.01, 9.924, 4.01], [-2.005, 2.835, 4.01], [0.0, 4.253, 4.01], [-4.01, 5.671, 6.015], [-2.005, 7.088, 6.015], [0.0, 0.0, 6.015], [-6.015, 7.088, 6.015], [0.0, 5.671, 6.015], [-2.005, 1.418, 6.015], [-0.004, 4.246, 8.024], [-4.004, 9.943, 8.034], [-4.018, 4.243, 8.07], [-5.995, 8.528, 7.962], [-2.013, 2.832, 8.006], [-2.023, 8.492, 8.045], [-0.029, 5.707, 9.994], [-3.965, 11.345, 10.057], [-5.994, 7.096, 9.932], [-4.007, 5.652, 10.1], [2.007, 7.084, 10.016], [-2.023, 7.085, 10.103], [-5.986, 8.739, 11.707], [-2.066, 3.006, 11.884], [-0.057, 4.364, 12.078], [-3.925, 10.003, 12.118], [-2.03, 8.466, 12.134], [-4.096, 4.318, 12.317], [2.146, 6.73, 13.491], [-6.04, 7.112, 13.511], [0.092, 5.593, 14.256], [-2.054, 7.065, 14.33], [-3.687, 11.212, 14.542], [-0.336, 2.829, 14.593], [-3.412, 2.85, 14.699], [2.091, 4.146, 14.762], [-4.565, 5.484, 14.763], [-2.02, 4.79, 15.825], [-1.977, 9.179, 15.886], [-5.982, 7.639, 15.94], [2.051, 6.433, 16.033], [-0.489, 7.046, 16.71], [-3.494, 6.998, 16.75], [0.483, 4.21, 16.832], [-4.406, 9.846, 16.85], [0.049, 1.382, 17.65], [-1.968, 2.815, 17.65], [-5.993, 5.59, 17.678], [-4.006, 4.177, 17.676], [-5.483, 8.458, 18.695], [-1.476, 5.636, 18.645], [-2.495, 8.389, 18.683], [1.518, 5.608, 18.703], [-3.981, 10.587, 19.623], [0.035, 7.74, 19.593], [-4.0, 6.296, 19.601], [0.016, 3.484, 19.638], [-6.497, 7.021, 20.539], [-2.491, 4.177, 20.543], [-5.493, 4.19, 20.543], [-1.47, 1.374, 20.556], [-3.983, 8.443, 21.488], [0.022, 5.608, 21.511], [-1.975, 7.018, 21.49], [2.026, 4.198, 21.501], [-7.499, 5.615, 22.455], [-3.489, 2.773, 22.458], [-4.479, 5.606, 22.441], [-0.484, 2.762, 22.484], [-5.998, 7.748, 23.378], [-1.994, 4.884, 23.4], [-1.967, 9.15, 23.388], [2.027, 6.33, 23.418]]}, "structure_relaxed_in_r2scan": {"lattice_angstrom": [[4.01, 5.671, 0.0], [-8.019, 5.671, 0.0], [3.175, -0.42, 42.617]], "species": ["Nb", "Nb", "Nb", "Nb", "Nb", "Nb", "Nb", "Nb", "Nb", "Nb", "Nb", "Nb", "Rh", "Rh", "Rh", "Rh", "As", "Ga", "As", "Nb", "As", "Ga", "Ga", "Ga", "Ga", "As", "As", "Ga", "As", "As", "As", "As", "Ga", "Ga", "Ga", "Ga", "Ga", "Ga", "As", "As", "As", "Ga", "As", "Ga", "As", "Ga", "As", "Ga", "As", "Ga", "As", "Ga", "As", "Ga", "As", "Ga", "As", "Ga", "As", "Ga", "As", "Ga", "As", "Ga", "As", "Ga", "As", "Ga", "As", "Ga", "As", "Ga", "As", "Ga", "As", "Ga", "As", "Ga", "As", "Ga", "As", "Ga", "As", "As", "As", "As", "Ga", "Ga", "Ga", "Ga", "Ga", "As", "Ga", "As", "As", "Ga", "Ga", "As", "As", "Ga", "As", "As", "As", "Rh", "As", "Nb", "Nb", "Nb", "As", "Nb", "Rh", "Rh", "Rh", "Rh", "Nb", "Nb", "Nb", "Nb", "Nb", "Nb", "Nb", "Nb", "Nb", "Nb", "Nb", "Nb", "Rh", "Rh", "Rh", "Rh", "Nb", "Nb", "Nb", "Nb", "Nb", "Nb", "Nb", "Nb", "Nb", "Nb", "Nb", "Nb", "Rh", "Rh", "Rh", "Rh"], "cartesian_positions_angstrom": [[0.354, 4.601, -18.292], [-6.643, 7.47, -18.287], [-2.636, 4.624, -18.218], [-3.657, 7.398, -18.208], [2.889, 6.04, -17.433], [-1.178, 8.879, -17.2], [-3.177, 10.262, -17.259], [0.865, 7.46, -17.254], [-0.636, 3.222, -16.332], [-5.645, 8.816, -16.29], [-4.695, 5.918, -16.245], [-1.637, 6.082, -16.256], [-7.272, 6.793, -15.595], [1.089, 5.219, -15.637], [-3.068, 3.915, -15.475], [-3.294, 8.165, -15.397], [-0.723, 7.891, -14.67], [-4.492, 10.499, -14.584], [-1.715, 1.603, -14.535], [-5.756, 4.51, -14.096], [-5.543, 7.232, -13.949], [-0.676, 5.043, -13.949], [-3.164, 5.949, -13.737], [-2.384, 8.069, -12.368], [-2.107, 2.671, -12.112], [-3.937, 10.072, -12.1], [-4.016, 4.3, -12.032], [-5.901, 8.607, -11.934], [-0.064, 4.08, -11.858], [1.951, 7.019, -10.035], [-2.009, 7.128, -10.063], [-5.97, 7.112, -9.99], [-3.987, 11.4, -10.034], [-3.98, 5.665, -9.996], [-0.07, 5.642, -9.97], [-2.025, 2.807, -8.039], [-2.007, 8.515, -8.031], [-6.004, 8.524, -8.003], [-3.999, 9.949, -8.038], [-4.006, 4.248, -8.004], [-0.022, 4.228, -7.989], [-4.01, 5.671, -6.015], [-2.005, 7.088, -6.015], [0.0, 0.0, -6.015], [-6.015, 7.088, -6.015], [0.0, 5.671, -6.015], [-2.005, 1.418, -6.015], [-2.005, 8.506, -4.01], [-4.01, 4.253, -4.01], [2.005, 2.835, -4.01], [-4.01, 9.924, -4.01], [-2.005, 2.835, -4.01], [0.0, 4.253, -4.01], [-4.01, 5.671, -2.005], [-2.005, 7.088, -2.005], [0.0, 0.0, -2.005], [-6.015, 7.088, -2.005], [0.0, 5.671, -2.005], [-2.005, 1.418, -2.005], [-2.005, 8.506, 0.0], [-4.01, 4.253, 0.0], [2.005, 2.835, 0.0], [-4.01, 9.924, 0.0], [-2.005, 2.835, 0.0], [0.0, 4.253, 0.0], [-4.01, 5.671, 2.005], [-2.005, 7.088, 2.005], [0.0, 0.0, 2.005], [-6.015, 7.088, 2.005], [0.0, 5.671, 2.005], [-2.005, 1.418, 2.005], [-2.005, 8.506, 4.01], [-4.01, 4.253, 4.01], [2.005, 2.835, 4.01], [-4.01, 9.924, 4.01], [-2.005, 2.835, 4.01], [0.0, 4.253, 4.01], [-4.01, 5.671, 6.015], [-2.005, 7.088, 6.015], [0.0, 0.0, 6.015], [-6.015, 7.088, 6.015], [0.0, 5.671, 6.015], [-2.005, 1.418, 6.015], [0.005, 4.253, 8.016], [-4.007, 9.958, 8.031], [-4.022, 4.242, 8.057], [-5.992, 8.529, 7.964], [-2.007, 2.838, 8.006], [-2.032, 8.501, 8.03], [-0.028, 5.725, 9.977], [-3.965, 11.357, 10.064], [-5.99, 7.106, 9.934], [-4.017, 5.638, 10.098], [2.007, 7.102, 10.012], [-2.033, 7.077, 10.044], [-6.001, 8.767, 11.711], [-2.062, 3.038, 11.879], [-0.066, 4.4, 12.037], [-3.909, 9.987, 12.084], [-2.038, 8.411, 12.116], [-4.118, 4.317, 12.311], [2.136, 6.747, 13.483], [-6.034, 7.112, 13.484], [0.057, 5.613, 14.215], [-2.009, 7.101, 14.321], [-3.714, 11.218, 14.524], [-0.26, 2.841, 14.592], [-3.372, 2.872, 14.704], [2.101, 4.127, 14.718], [-4.626, 5.461, 14.779], [-2.006, 4.826, 15.859], [-2.002, 9.199, 15.873], [-5.967, 7.622, 15.972], [2.035, 6.414, 16.009], [-0.487, 7.084, 16.712], [-3.469, 6.978, 16.731], [0.449, 4.219, 16.771], [-4.391, 9.824, 16.817], [0.019, 1.369, 17.658], [-1.973, 2.807, 17.69], [-5.989, 5.593, 17.712], [-3.989, 4.184, 17.703], [-5.492, 8.455, 18.68], [-1.47, 5.645, 18.671], [-2.491, 8.389, 18.693], [1.513, 5.597, 18.684], [-4.001, 10.563, 19.628], [0.036, 7.728, 19.616], [-4.001, 6.306, 19.599], [0.032, 3.494, 19.643], [-6.498, 7.011, 20.549], [-2.491, 4.166, 20.577], [-5.491, 4.193, 20.561], [-1.458, 1.38, 20.561], [-3.985, 8.44, 21.486], [0.025, 5.614, 21.548], [-1.974, 7.023, 21.521], [2.021, 4.192, 21.535], [-7.494, 5.627, 22.477], [-3.479, 2.777, 22.522], [-4.478, 5.594, 22.469], [-0.504, 2.756, 22.529], [-5.986, 7.763, 23.412], [-1.988, 4.901, 23.465], [-1.985, 9.125, 23.422], [2.037, 6.312, 23.471]]}}], "notes_on_the_results": {"notes": ["in cell 1 the two interfaces together are rich in the semiconductor's anions, as the search could choose among a face's endings and add atoms; a real contact with fewer to draw on could have another barrier", "the search could add or remove atoms at the chemical potentials given, as if from a reservoir, and the interface energy includes what that gained; had the two crystals been their only source, with pure elements left over, the same cells would give 1.15 J/m², or less if those elements reacted in turn", "the calculated gap is 0.2 to 0.4 eV narrower than the measured one"]}, "run_times": ["structure search with the learned potential PET-MAD (146 atoms): 630 s on 16 vCPUs (AMD EPYC).", "r²SCAN relaxation in our DFT code (146 atoms): 285 s on 16 vCPUs (Intel Xeon).", "r²SCAN single point in our DFT code (146 atoms): 416 s on 60 vCPUs (Intel Xeon)."]}